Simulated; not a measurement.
{"formula": "Cs2Np2SnSe6", "space_group": "C2/m", "property": "band gap", "method": {"name": "HSE06, without phonons or spin–orbit coupling", "program": "dft", "known_error": "We have no test on such magnets, and in our tests on four magnetic dioxides of actinides HSE06 missed the measured gap by 0.3 eV on average."}, "notes": ["Whether the gap is direct is judged in the zone of the magnetic cell, which is twice as large as the crystal's primitive cell and folds its bands.", "HSE06 with spin–orbit coupling isn't set up here for magnets.", "Spin–orbit coupling, which is left out, splits a partly filled f shell, and may change this gap markedly.", "The remaining notes are on the crystal's structure and ground state.", "A partly filled 5f shell has several states in r²SCAN, and a calculation can end in one that is up to 0.1 eV per atom above the lowest, with another gap and another ranking of the magnetic orders.", "The ground state's moments on neptunium are the spins alone, without the orbital moments that spin–orbit coupling brings. The real moments on neptunium, and their order, may be quite different, or they may vanish.", "r²SCAN puts the filled 5f levels of neptunium too high and the empty ones too low, so the real gap may be much wider than r²SCAN's.", "r²SCAN+rVV10 can choose the wrong magnetic order, or give one to a crystal that really has none."], "caution": "Some of these results are doubtful; see the notes after them.", "values": {"band_gap_eV": 1.4, "gap_type": "indirect", "least_direct_gap_eV": 1.46, "band_gap_with_spin_orbit_eV": null}, "structure": {"cell": {"a": 7.301, "b": 12.658, "c": 8.729, "beta": 105.3}, "sites": [["Cs", "4g", 0, 0.1613, 0], ["Np", "4h", 0, 0.3336, 0.5], ["Sn", "2c", 0, 0, 0.5], ["Se", "4i", 0.2887, 0, 0.3154], ["Se", "8j", 0.2314, 0.173, 0.6838]], "relaxed_in": "r²SCAN+rVV10", "starting_structure": "a calculated one from the Alexandria database"}, "ground_state": {"method": "r²SCAN+rVV10", "program": "dft", "energy_above_hull_meV_per_atom": 37, "band_gap_eV": 0.7, "magnetic_order": "antiferromagnetic"}, "notes_on_the_results": {"notes": ["HSE06's state is the lower of two that were found with the d or f orbitals filled differently, by 10 meV per atom.", "The remaining notes are on the crystal's structure and ground state.", "Relaxing the crystal in its magnetic order failed or led to another order, so its structure is not its own minimum."]}, "run_times": {"this_property": ["HSE06 single point with band energies, 2 runs (22 atoms, 12 k-points, bands at 5 k-points, spin-polarised): 17 to 19 min each on 32 vCPUs (Intel Xeon).", "PBEsol+U single point, 2 runs (22 atoms, 4 k-points, spin-polarised): 19 to 41 s each on 4 vCPUs (AMD EPYC).", "PBEsol+U search for the lowest filling of the orbitals (22 atoms, 4 k-points, spin-polarised, light settings): 8.6 min on 4 vCPUs (AMD EPYC).", "Together these used 20 vCPU-hours."]}}